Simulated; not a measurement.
{"formula": "La4SI5", "space_group": "C2/m", "property": "orbital make-up of the electronic states", "method": {"name": "r²SCAN+rVV10, with Löwdin's projections of the states", "program": "our DFT code", "known_error": "In our tests on 61 crystals, our DFT code and VASP agreed within 0.05 eV on a centre and 1 point on a share nine times in ten, but another choice of orbitals often changes a share by 10 to 60% of itself, and typically moves a centre by 0.1 eV, or by 0.3 for an early metal's d and 0.7 for a metal's p."}, "notes": ["Our DFT code projects the states on free atoms' orbitals, made orthogonal by Löwdin's method, and our own script averages over energy, so counts and shares are approximate.", "A shell's centre is the mean energy of the middle 80% of its filled states, over all its element's atoms, and its marks are the means around their 10% and 90% points. Its count includes its share of the bonds, so a formally empty shell has one too.", "Energies are from the Fermi level, and states are counted down to −12 eV, or −17 for La 5d, S 3p and I 5p. A shell may have gaps between its marks, so its centre is a mean and needn't be a level. Weight in a distant band can pull a mark far out, and the centre too.", "Densities of states are of both spins, and are converged to about 5%, except beside narrow peaks and in dips. Those at the Fermi level are averaged over about 0.1 eV, so beside a steep edge they take in its tail.", "The rest of the states lies in shells that aren't named, such as most elements' outer s, or in no orbital, as between the atoms. Most metals' empty p shells aren't projected on, so their neighbours' counts and shares take in part of that weight.", "The d shell of La is wide enough to take in part of the neighbours' states, so its weight in the filled states and at the Fermi level can be too high.", "The f shell of La is empty in the free atom, so its count is mixed in from other states, and its weight in the filled states and at the Fermi level depends much on the projection.", "These states are calculated without spin–orbit coupling, which would split I 5p."], "structure": {"cell": {"a": 19.405, "b": 4.234, "c": 9.042, "beta": 104.09}, "sites": [["La", "4i", 0.1478, 0, 0.0721], ["La", "4i", 0.4992, 0, 0.2115], ["S", "2a", 0, 0, 0], ["I", "2c", 0, 0, 0.5], ["I", "4i", 0.3276, 0, 0.1896], ["I", "4i", 0.3314, 0, 0.6493]], "relaxed_in": "r²SCAN+rVV10", "starting_structure": "a calculated one from the Alexandria database"}, "values": {"filled_shells": {"La 5d": {"electrons_per_atom": 2.2, "centre_eV": null, "lower_mark_eV": null, "upper_mark_eV": -0.4}, "La 4f": {"electrons_per_atom": 0.2, "centre_eV": -2.62, "lower_mark_eV": -5.2, "upper_mark_eV": -0.2}, "S 3p": {"electrons_per_atom": 4.2, "centre_eV": -5.0, "lower_mark_eV": -5.8, "upper_mark_eV": -4.5}, "I 5p": {"electrons_per_atom": 5.2, "centre_eV": -4.67, "lower_mark_eV": -5.7, "upper_mark_eV": -3.8}}, "states_at_the_fermi_level_per_eV_per_atom": 0.29, "mean_states_per_eV_per_atom_in_ranges_from_the_fermi_level": {"−1.5 to 0 eV": 0.33, "−0.3 to 0 eV": 0.26, "0 to 0.3 eV": 0.45, "0 to 1.5 eV": 2.18}, "shares_at_the_fermi_level_percent": {"La 5d": 73, "La 4f": 15, "I 5p": 4, "S 3p": 1, "the rest": 8}, "states_at_the_fermi_level_per_eV_per_atom_of_its_element": {"La 5d": 0.53, "La 4f": 0.11, "S 3p": 0.017, "I 5p": 0.023}}, "ground_state": {"method": "r²SCAN+rVV10", "program": "our DFT code", "energy_above_hull_meV_per_atom": 0, "magnetic_order": "none"}, "notes_on_the_results": {"notes": ["Part of La 5d lies far down, among the s bands, which pull its lower mark down to −9.0 eV, and can pull its centre too, which comes out at −3.09 eV, so neither is given as a value.", "Within 1.5 eV of the Fermi level the density of states, per eV and atom and averaged over about 0.1 eV, is highest (10.08) at the upper end of that range. Within 1.5 eV of the Fermi level it is lowest (0.062) at the lower end of that range."]}, "run_times": {"this_property": ["Our DFT code, r²SCAN+rVV10 single point with density of states (10 atoms, 324 k-points, 2,048-point k-mesh for the density of states): 3.1 min on 16 vCPUs (Intel Xeon)."]}}